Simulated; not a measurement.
{"formula": "VFe4Rh", "space_group": "F-43m", "property": "plasma frequency and Fermi velocity", "method": {"name": "r²SCAN", "program": "The DFT code and BoltzTraP2 26.3.1", "known_error": "In our tests on 28 metals, its plasma frequencies missed the measured ones by 13% in the median and were mostly too high, most of all in the magnets Fe and FeSn, at 1.7 and 2.6 times the measured."}, "notes": ["BoltzTraP2 interpolated the bands from 104 irreducible k-points. The sums over the Fermi surface are at 300 K, without spin–orbit coupling. The plasma frequency is Drude's, unscreened. All electrons are taken to have one mean free path λ, which isn't calculated. Correlations that make electrons heavier are left out.", "These are the figures of the magnetic order that is given, and can change much with that order.", "The remaining notes are on the crystal's structure and ground state.", "r²SCAN puts the magnetic metals Cr, Fe and Co too low in energy beside many of their compounds, so one that has been made can seem unstable, most of all where that element is among its competing phases.", "r²SCAN can give a metal moments that are too large, or that the real one lacks, and can choose the wrong order."], "caution": "The crystal's structure or ground state is in some doubt; see the notes after the results.", "values": {"plasma_frequency_eV": 3.24, "rms_fermi_velocity_1e5_m_per_s": 2.0, "resistivity_times_mean_free_path_1e-16_ohm_m2": 13.7, "spin_polarisation_of_current_percent": 40}, "structure": {"cell": {"a": 6.725}, "sites": [["V", "4a", 0, 0, 0], ["Fe", "16e", 0.6251, 0.6251, 0.6251], ["Rh", "4c", 0.25, 0.25, 0.25]], "relaxed_in": "r²SCAN", "starting_structure": "a calculated one from the Alexandria database"}, "ground_state": {"method": "r²SCAN", "program": "dft", "energy_above_hull_meV_per_atom": 131, "magnetic_order": "ferrimagnetic"}, "notes_on_the_results": {"notes": ["The mean plasma frequency is 2.71 eV for the majority spin and 1.78 eV for the minority spin, which add in squares. In these sums the two spins have 0.15 and 1.13 states per eV and atom, with root-mean-square velocities of 4.92 and 1.16 × 10⁵ m/s. With one relaxation time, the current's spin polarisation is 40%, in favour of the majority spin.", "The remaining notes are on the crystal's structure and ground state.", "The ground state leaves out spin–orbit coupling, which is strong on Rh, and can change or remove the moments, and with them the order and any gap."]}, "run_times": {"this_property": ["r²SCAN single point with band energies, 2 runs (6 atoms, 11×11×11 k-mesh, spin-polarised): 27 s (bands at 45 k-points) and 31 s (bands at 104 k-points) on 4 vCPUs (Intel Xeon).", "r²SCAN single point with band energies (6 atoms, 11×11×11 k-mesh, bands at 320 k-points, spin-polarised): 32 s on 16 vCPUs (Intel Xeon).", "BoltzTraP2, band interpolation and Boltzmann transport, 2 runs (6 atoms, 12 bands): 8 s (104 irreducible k-points) and 9 s (45 irreducible k-points) on 4 vCPUs (AMD EPYC).", "Together these used 14 vCPU-minutes."]}}